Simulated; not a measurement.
{"formula": "CuNiInF6", "space_group": "P-31c", "property": "altermagnetism and spin splitting", "method": {"name": "r²SCAN+U (U = 2.4 eV on Ni)", "program": "dft", "known_error": "Its classing of a given order agreed with a second analysis for all 137 antiferromagnets in our tests, so it is as sure as the calculated order and structure."}, "notes": ["These values belong to the calculated collinear order, which may well not be the real one, and another order would have others.", "The remaining notes are on the crystal's structure and ground state.", "r²SCAN+U can choose the wrong magnetic order, or give one to a crystal that really has none."], "caution": "The crystal's structure or ground state is in some doubt; see the notes after the results.", "values": {"is_altermagnet": false, "largest_spin_moment_within_a_sphere_μB": 1.73}, "structure": {"cell": {"a": 5.399, "c": 9.032}, "sites": [["Cu", "2b", 0, 0, 0], ["Ni", "2c", "1/3", "2/3", 0.25], ["In", "2d", "2/3", "1/3", 0.25], ["F", "12i", 0.0114, 0.3552, 0.1313]], "relaxed_in": "r²SCAN+U (U = 2.4 eV on Ni)", "starting_structure": "a calculated one from the Alexandria database"}, "ground_state": {"method": "r²SCAN+U", "program": "dft", "energy_above_hull_meV_per_atom": 136, "magnetic_order": "antiferromagnetic", "kind_of_order_is_decided_in_this_method": false}, "notes_on_the_results": {"notes": ["In the calculated order, spins are parallel out to 5.40 Å, and opposed in all of the Ni–Ni pairs at 5.49 Å and in all at 7.70 Å. The real crystal's pattern can be another.", "It isn't an altermagnet, since no symmetry takes one spin's atoms to the other's, though its moments cancel. None of the orders that were searched is one.", "The remaining notes are on the crystal's structure and ground state.", "The magnetic order is undecided, since the lowest states are too close to rank with confidence.", "The crystal comes out as a metal with its U, which suits insulators: a U favours moments, and an order of charges or orbitals that would open a gap can be missed."]}}